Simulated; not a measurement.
{"formula": "Ce3AlCrS7", "space_group": "P6_3", "property": "magnetic ground state among collinear orders", "method": {"name": "r²SCAN", "program": "dft", "known_error": "On compounds of Ce, Yb and the actinides in our tests, it told rightly whether a magnet has a net moment or is an antiferromagnet in 29 of 41, and gave moments to 30 of 43 that have no magnetic order."}, "notes": ["The moments are spins alone, and a site's is that within a sphere whose radius is about 0.4 of its atom's shortest bond.", "A label such as S2 counts that element's sites, in the structure's order.", "The polarisation is averaged over about 0.1 eV.", "r²SCAN leaves the 4f electron of trivalent Ce at the Fermi level, which can make an insulator a metal. A partly filled 4f shell has several states in r²SCAN, and a calculation can end in one that is up to 0.1 eV per atom above the lowest.", "r²SCAN can give a metal moments that are too large, or that the real one lacks, and can choose the wrong order.", "The moment on Ce is the spin alone, without the orbital moment, which opposes the spin and is usually larger."], "caution": "Some of these results are doubtful; see the notes after them.", "values": {"magnetic_order": "ferromagnetic", "kind_of_order_is_decided_in_this_method": false, "net_moment_μB_per_formula_unit": 7.0, "magnetisation_T": 0.3, "site_moments_μB": {"Ce": 1.04, "Cr": 3.35, "S2": -0.03}, "spin_polarisation_at_fermi_level_percent": 100, "whole_band_gap_of_the_insulating_spin_eV": 2.78, "list_of_orders": [{"order": "spins opposed in none of the Cr–Cr pairs at 3.05 Å and 2/9 of the Ce–Ce pairs at 4.51 Å", "energy_meV_per_magnetic_atom": -12.6}, {"order": "spins opposed in none of the Cr–Cr pairs at 3.05 Å and 1/3 of the Ce–Ce pairs at 4.51 Å", "energy_meV_per_magnetic_atom": -10.5}, {"order": "spins opposed in half of the Cr–Cr pairs at 3.05 Å and 1/3 of the Ce–Ce pairs at 4.51 Å", "energy_meV_per_magnetic_atom": -8.1}, {"order": "parallel spins", "energy_meV_per_magnetic_atom": 0}, {"order": "spins opposed in all of the Cr–Cr pairs at 3.05 Å and 2/3 of the Ce–Ce pairs at 4.51 Å", "energy_meV_per_magnetic_atom": 9.0}, {"order": "Ce opposed to Cr", "energy_meV_per_magnetic_atom": 11.0}]}, "structure": {"cell": {"a": 10.109, "c": 6.107}, "sites": [["Ce", "6c", 0.1387, 0.3754, 0], ["Al", "2b", "1/3", "2/3", 0.4228], ["Cr", "2a", 0, 0, 0.3072], ["S", "2b", "1/3", "2/3", 0.7862], ["S", "6c", 0.0873, 0.2283, 0.5608], ["S", "6c", 0.1007, 0.5821, 0.2761]], "relaxed_in": "r²SCAN", "starting_structure": "a calculated one from the Materials Project"}, "ground_state": {"method": "r²SCAN", "program": "dft", "energy_above_hull_meV_per_atom": 0}, "notes_on_the_results": {"notes": ["By their coarse meshes of k-points, the list's energies can be several meV off.", "The magnetic order is undecided, since the runs disagree on how the lowest states rank. One of them has a net moment of 6.0 μB per formula unit, and the values are for another.", "This is the lowest state found from 29 collinear starts. The list's distances and energies, per Ce or Cr atom, are from rougher runs with fewer k-points, on the structure relaxed from parallel spins. With the two compared states relaxed and with the full k-points, the lowest of them no longer lies lower. The list leaves out further states, from −7.0 up.", "The Cr ions lie on a symmetry axis and, by a rough count from the net moment, may have their d level partly filled, and no run started from a Jahn–Teller distortion that alternates from ion to ion. So r²SCAN could have missed a gap that needs such a distortion, or an order of the orbitals or charges.", "It is a half-metal, with its gap in the minority spin.", "The ground state's bands, in r²SCAN, touch or overlap only slightly, and that functional can close a real gap."]}}